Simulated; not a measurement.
{"formula": "Sc2Ir5B4", "space_group": "Fmmm", "property": "plasma frequency and Fermi velocity", "method": {"name": "r²SCAN", "program": "The DFT code and BoltzTraP2 26.3.1", "known_error": "In our tests on 28 metals, its plasma frequencies missed the measured ones by 13% in the median and were mostly too high, most of all in the magnets Fe and FeSn, at 1.7 and 2.6 times the measured."}, "notes": ["BoltzTraP2 interpolated the bands from 636 irreducible k-points. The sums over the Fermi surface are at 300 K, without spin–orbit coupling. The plasma frequency is Drude's, unscreened. All electrons are taken to have one mean free path λ, which isn't calculated. Correlations that make electrons heavier are left out."], "values": {"plasma_frequency_eV": 3.38, "rms_fermi_velocity_1e5_m_per_s": 4.34, "resistivity_times_mean_free_path_1e-16_ohm_m2": 20.0, "lowest_plasma_frequency_eV": 2.94, "highest_plasma_frequency_eV": 3.91, "resistivity_times_mean_free_path_along_best_axis_1e-16_ohm_m2": 14.8, "resistivity_times_mean_free_path_along_worst_axis_1e-16_ohm_m2": 24.7}, "structure": {"cell": {"a": 5.411, "b": 9.439, "c": 11.304}, "sites": [["Sc", "8i", 0, 0, 0.3644], ["Ir", "4a", 0, 0, 0], ["Ir", "8e", 0.25, 0.25, 0], ["Ir", "8f", 0.25, 0.25, 0.25], ["B", "16m", 0, 0.151, 0.1361]], "relaxed_in": "r²SCAN", "starting_structure": "a calculated one, made by putting other elements into a structure from the Materials Project or the Crystallography Open Database and relaxing it with the learned potential PET-OMat"}, "ground_state": {"method": "r²SCAN", "program": "dft", "energy_above_hull_meV_per_atom": 53, "magnetic_order": "none"}, "notes_on_the_results": {"notes": ["The plasma frequency is 3.91 eV along b, 3.20 along c and 2.94 along a, with a root mean square of 3.38. On their own k-mesh, these sums have 0.30 states per eV and atom at the Fermi level.", "The resistivity times λ is 14.8 × 10⁻¹⁶ Ω m² along b, 23.6 along c and 24.7 along a, with a harmonic mean of 20.0."]}, "run_times": {"this_property": ["r²SCAN single point with band energies, 5 runs (11 atoms, 360 k-points): from 7 s (bands at 99 k-points) to 16 s (bands at 636 k-points) on 16 vCPUs (AMD EPYC), summing to 59 s.", "BoltzTraP2, band interpolation and Boltzmann transport, 3 runs (11 atoms, 5 bands): from 5 s (99 irreducible k-points) to 6 s (636 irreducible k-points) on 4 vCPUs, summing to 16 s.", "Together these used 17 vCPU-minutes."]}}